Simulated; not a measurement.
{"formula": "ScTaRh2Sb2", "space_group": "Pmn2_1", "property": "spin–orbit splittings at the band edges", "method": {"name": "r²SCAN with spin–orbit coupling", "program": "dft", "known_error": "In our tests on 11 semiconductors with no atom heavier than tellurium, r²SCAN's split-off energies were typically 5% under the measured ones (in Carrier and Wei, arXiv:cond-mat/0403409), while its gaps are usually too narrow, and its spin splittings have had only one test against measurement (Sakano et al., arXiv:1205.3005)."}, "notes": ["The bands, and so the gap, were made self-consistent with spin–orbit coupling, with no atom moved.", "Coordinates of k are in the reciprocal axes of the conventional cell.", "The remaining notes are on the crystal's structure and ground state.", "With spin–orbit coupling a gap in r²SCAN is usually too narrow, so it needn't be nearer the real one than the gap without."], "caution": "The crystal's structure or ground state is in some doubt; see the notes after the results.", "structure": {"cell": {"a": 4.393, "b": 8.793, "c": 6.215}, "sites": [["Sc", "2a", 0, 0.1232, 0], ["Ta", "2a", 0, 0.6239, 0.0131], ["Rh", "2a", 0, 0.3869, 0.2717], ["Rh", "2a", 0, 0.8606, 0.2429], ["Sb", "2a", 0, 0.1222, 0.4973], ["Sb", "2a", 0, 0.6296, 0.5186]], "relaxed_in": "r²SCAN", "starting_structure": "a calculated one from the Open Quantum Materials Database"}, "values": {"r²SCAN_gap_without_the_coupling_eV": 0.86, "r²SCAN_gap_with_the_coupling_eV": 0.75, "valence_top_at": "near k = (0, 0.17, 0)", "conduction_bottom_at": "near k = (0.46, 0, 0)", "valence_spin_splitting_meV": 15, "valence_spin_splitting_coefficient_α_eV_Å": 0.08, "conduction_spin_splitting_meV": 68, "conduction_spin_splitting_coefficient_α_eV_Å": 0.58}, "ground_state": {"method": "r²SCAN", "program": "dft", "energy_above_hull_meV_per_atom": 0, "magnetic_order": "none"}, "notes_on_the_results": {"notes": ["Without the coupling, the valence edge at Γ has three levels within 248 meV. With it, the second pair of levels there lies 238 meV lower than the first, and the third 267 meV lower. The closest fit to one threefold level has a split-off energy of 48 meV. That doesn't count as a value, since unrelated levels can fit so small an energy by chance.", "Without the coupling, the conduction edge isn't a threefold level that lies clear of the other bands, so it gets no split-off energy.", "Spins at the valence edge: the band's two branches lie 15 meV apart. The edge lies 0.119 Å⁻¹ from Γ, where time reversal makes them meet, and 4.1 meV higher than the band there. Near Γ they part by 2αk, with a linear coefficient α of 0.08 eV Å along [0 1 0], under 0.05 along [1 0 0], and next to nothing at right angles to both. The spins turn the opposite way to k as k goes round the point, in Dresselhaus's pattern. Their component along any one axis makes up at most 77% of their squared length, with each direction of k weighted by its splitting squared. Rashba's pattern makes up 8% of the spins' squared length, with the same weights.", "Spins at the conduction edge: the band's two branches lie 68 meV apart. The edge lies 0.060 Å⁻¹ from the zone-boundary point k = (0.5, 0, 0), where time reversal makes them meet, and 17 meV lower than the band there. Near that point they part by 2αk, with a linear coefficient α of 0.58 eV Å along [1 0 0] and next to nothing across it. The spins keep mostly to one axis, along [0 1 0]. Their component along it makes up 100% of their squared length, with each direction of k weighted by its splitting squared. Rashba's pattern makes up 50% of the spins' squared length, with the same weights.", "The remaining notes are on the crystal's structure and ground state.", "Without spin–orbit coupling, a narrow gap in r²SCAN of a compound of Sb, Te, Hg or Tl can be too wide as well as too narrow."]}, "run_times": {"this_property": ["r²SCAN+SOC single point with band energies (12 atoms, 72 k-points, with a search for the band edges over many further k-points): 44 s on 16 vCPUs (AMD EPYC)."]}}